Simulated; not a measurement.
{"formula": "YPd2GeSi", "space_group": "P4/nmm", "property": "optical response and colour of a metal", "method": {"name": "r²SCAN", "program": "dft", "known_error": "In our tests on 21 metals, its reflectance near 633 nm missed the measured one by 4 percentage points in the median, but by 19 to 28 in copper, TiN and AuAl₂, and in an earlier test by 38 in VN."}, "notes": ["The spectrum is that of independent particles, without local fields or spin–orbit coupling. The free electrons' damping isn't calculated, but taken as 0.1 eV. The transitions between bands are smeared by 0.1 eV, and their lifetimes, which would smooth peaks and dips, are left out.", "A reflectance is a flat surface's at normal incidence, and the colour is that of its mirror reflection in daylight. They and ε are means over polarisations. The film is free-standing and has that mean ε, and the sunlight is AM1.5G. The sphere is far smaller than the wavelength, and a value for a range is a mean over photon energy.", "The lowest plasmon is taken as the first energy at which ε₁ rises through zero with an ε₂ under 2, or under 5 if that zero is sharp. The strongest peak of energy loss can lie far higher. Over 8 eV ε₁ often grazes zero, so the plasmon can be many eV wide, and another zero could have counted. Its energy hasn't been tested against measurement."], "values": {"unscreened_plasma_energy_of_free_electrons_eV": 5.18, "least_unscreened_plasma_energy_over_polarisations_eV": 4.19, "polarisation_of_plasmon_and_onset": "across c", "lowest_plasmon_eV": 15.26, "interband_onset_eV": null, "reflectance_percent": {"450 nm": 42, "550 nm": 50, "633 nm": 64, "650 nm": 64}, "permittivity_at_633_nm": {"ε1": -9.1, "ε2": 12}, "interband_ε2": {"0.5 eV": 64, "0.75 eV": 34, "1 eV": 24, "1.25 eV": 23, "1.5 eV": 19, "2 eV": 11, "3 eV": 7.9, "5 eV": 7.8}, "plasmonic_quality_−ε1/ε2_at_633_nm": 0.75, "colour_CIELAB": {"L*": 77, "a*": 8, "b*": 11, "C*": 13}, "sunlight_absorbed_by_an_opaque_piece_percent": 37, "daylight_through_a_10_nm_film_percent": 41, "width_of_hyperbolic_range_eV": 0.0, "absorption_of_a_small_sphere_in_water_um2_per_um3": {"400 to 700 nm": 26, "700 to 1350 nm": 5.7}, "mean_interband_ε2_from_800_to_2500_nm": 30}, "structure": {"origin_choice": 2, "cell": {"a": 4.161, "c": 10.236}, "sites": [["Y", "2c", 0.25, 0.25, 0.2452], ["Pd", "2a", 0.75, 0.25, 0], ["Pd", "2c", 0.25, 0.25, 0.6423], ["Ge", "2b", 0.75, 0.25, 0.5], ["Si", "2c", 0.25, 0.25, 0.872]], "relaxed_in": "r²SCAN", "starting_structure": "a calculated one from the Open Quantum Materials Database"}, "ground_state": {"method": "r²SCAN", "program": "dft", "energy_above_hull_meV_per_atom": 44, "magnetic_order": "none"}, "notes_on_the_results": {"notes": ["The free electrons' plasma energy is 5.18 eV (5.6 across c and 4.2 along c). The plasmon is given for light polarised across c, where the crystal conducts best. That polarisation's ε₁ first rises through zero at 3.17 eV, but with an ε₂ of 7.1 that is too damped to count as a plasmon. The lowest zero that is sharp, or has little loss, is the plasmon at 15.26 eV.", "For light polarised across c, the ε₂ of the transitions between bands is already over 1 at 0.3 eV, the lowest energy that is looked at, so no onset is given. A clear window, in which it stays under 1 just above the plasmon, is looked for only where the plasmon lies under 5 eV.", "At 633 nm, depending on the polarisation, it reflects 66% across c and 62% along c, a contrast of 4 points.", "The absorption of a small sphere of it in water has no strong, clear peak between 0.5 and 5 eV, but rises to 53 μm² per μm³ by 5 eV. The sphere's plasmon needs ε₁ near −3.5 and a small ε₂.", "From 4.98 eV to 6.47 eV, ε₁ is negative for one polarisation and positive for another, and that is the widest of several such stretches. But to count as hyperbolic it has to be larger in size than ε₂ in both, and no such range is 0.05 eV wide. Within that stretch it comes nearest at 5.44 eV, where ε is 1.2 + 7.0i across c and −1.5 + 8.6i along c.", "The remaining notes are on the crystal's structure and ground state.", "The crystal lies 44 meV per atom above another structure of this formula, one built by analogy with a form of CePd₂GeSi, in space group I4mm."]}, "run_times": {"this_property": ["r²SCAN single point with independent-particle optics (10 atoms, 384 k-points, 192-point k-mesh for the optics, 151 bands, k·p interpolation between the k-points): 65 s on 4 vCPUs (AMD EPYC)."]}}